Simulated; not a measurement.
{"material": "amorphous Al₇₂B₂₈ oxide", "family": "silicate glasses and oxynitrides", "design": {"base": "Al", "second": "B", "second_percent": 28, "third": null, "third_percent": 0, "fourth": null, "fourth_percent": 0, "nitrogen": 0}, "nominal_atomic_percent": {"Al": 28.8, "B": 11.2, "O": 60.0}, "method": "One cell of this glass, which learned potentials quenched from the melt and DFT then relaxed. One cell's values scatter about the glass's. Springs kept the hot anions from pairing. So fast a quench leaves more disorder than a real glass has, and the composition may really crystallise or unmix. VASP then calculated the cells in r²SCAN+rVV10 at one k-point, without spin. A cell counts as relaxed if no force is over 0.15 eV/Å. A learned potential proposes how the ions follow a strain or a field, and directions in which it slides are pinned. That can leave one cell's modulus a fifth too high. The moduli are Voigt's averages, an upper bound. Neighbours are counted within 1.32 times the cation's usual distance to its three nearest anions, and their means are over the cations. The mean bond length averages each kind of bond's median. The formation energy is from the elements' crystals and molecules, whose runs had their own cutoff and k-meshes, with no correction. The electrons' responses are plain r²SCAN's. The spectrum is of independent electrons on a finer mesh, with the empty bands raised by HSE06's shift. Tauc's line is fitted where α is 30,000 to 200,000 per cm, and no gap is given where it ends well below the cells' lowest transitions. The index is at 633 nm, from ε∞ in a finite field, with that spectrum's dispersion.", "check_against_measurements": {"summary": "Against measurements on dense films and bulk glasses of oxides and oxynitrides, this method's mean error, and its root-mean-square error in a change, were: density 1% low and 5% (45 cases); Young's modulus 18% low and 21% (29 cases); index 1% high and 3% (34 cases); dielectric constant κ 3% low and 37% (76 cases); Tauc gap 13% low and 23% (31 cases, and 1 with no value). Over amorphous materials of all sorts, they were 1% high and 2% for 50 bond lengths, and 1% high and 13% for 53 coordination numbers. No formation energy or thermal conductivity was compared.", "properties": {"density": {"bar": "met", "least_change_taken_as_resolved": "12%"}, "Young's modulus": {"bar": "missed, with an error in a change of 21% (23% among films), against a bar of 11% and 64% for predicting no change", "least_change_taken_as_resolved": "26%"}, "refractive index": {"bar": "missed, with an error in a change of 4.1% among films, against a bar of 3.5% and 19% for predicting no change", "least_change_taken_as_resolved": "7%"}, "dielectric constant κ": {"bar": "missed, with an error in a change of 37% (45% among films), against a bar of 15% and 90% for predicting no change", "least_change_taken_as_resolved": "45%"}, "Tauc gap": {"bar": "missed, with an error in a change of 23%, against a bar of 9% and 39% for predicting no change", "least_change_taken_as_resolved": "26%"}, "mean bond length": {"bar": "missed, with an error in a change of 2.7% among films, against a bar of 2% and 22% for predicting no change", "least_change_taken_as_resolved": "4%"}, "mean coordination number": {"bar": "missed, with an error in a change of 13% (15% among films), against a bar of 10% and 69% for predicting no change", "least_change_taken_as_resolved": "17%"}}}, "atoms_in_the_cell": {"Al": 29, "B": 11, "O": 60}, "density_g_per_cm3": 2.716, "youngs_modulus_gpa": 95.09, "mean_coordination": 4.125, "mean_bond_length_angstrom": 1.719, "formation_energy_ev_per_atom": -3.012, "static_dielectric_constant": 7.062, "refractive_index": 1.601, "tauc_gap_ev": 6.141, "bulk_modulus_gpa": 73.497, "shear_modulus_gpa": 37.018, "electronic_dielectric_constant": 2.529, "hse06_gap_between_levels_at_gamma_ev": 5.018, "failures": [], "structure_from_the_learned_potential": {"cubic_cell_side_angstrom": 10.434, "positions_angstrom": {"Al": [[6.574, 3.856, 4.111], [9.889, 3.274, 6.416], [9.196, 10.274, 6.769], [7.77, 9.683, 2.698], [0.433, 2.987, 0.894], [8.388, 4.716, 8.251], [7.5, 6.541, 2.985], [6.415, 0.873, 9.25], [4.208, 7.911, 6.159], [0.862, 10.317, 0.147], [1.76, 9.683, 7.739], [8.072, 1.318, 4.442], [3.379, 1.284, 9.467], [3.089, 0.196, 4.231], [9.162, 1.871, 9.166], [7.532, 6.408, 10.329], [7.403, 8.394, 5.571], [2.717, 4.337, 10.059], [5.844, 2.989, 6.69], [8.767, 7.455, 8.179], [2.778, 2.265, 6.894], [0.818, 1.199, 5.434], [5.217, 4.288, 1.838], [0.676, 5.939, 9.673], [5.334, 1.36, 3.575], [5.969, 0.196, 6.171], [3.572, 7.141, 8.599], [4.127, 10.343, 1.113], [6.16, 5.627, 7.038]], "B": [[9.446, 3.56, 3.294], [0.928, 6.953, 3.517], [7.097, 3.538, 10.267], [9.855, 6.928, 1.61], [1.066, 4.667, 4.065], [8.28, 5.653, 5.434], [0.115, 10.365, 2.945], [3.054, 7.725, 4.203], [5.103, 7.906, 0.535], [2.517, 3.782, 2.226], [7.724, 9.12, 10.234]], "O": [[0.549, 10.216, 6.518], [3.465, 4.437, 1.353], [7.392, 6.612, 5.933], [7.702, 10.273, 5.6], [3.876, 6.84, 4.757], [4.768, 0.477, 4.969], [7.522, 2.232, 9.914], [4.214, 7.932, 9.955], [6.61, 2.168, 5.223], [7.361, 6.325, 8.404], [5.898, 3.749, 0.364], [3.083, 2.939, 9.213], [6.712, 4.047, 7.859], [8.239, 3.043, 3.688], [6.306, 5.251, 2.84], [5.285, 3.048, 3.101], [9.849, 6.067, 8.481], [0.937, 4.299, 10.291], [0.315, 6.858, 0.64], [5.026, 8.896, 1.474], [7.985, 9.561, 1.033], [0.829, 5.939, 4.474], [2.593, 0.263, 0.259], [2.093, 7.554, 3.223], [3.92, 0.649, 2.686], [9.226, 0.082, 3.404], [2.447, 5.923, 9.234], [6.041, 4.57, 5.586], [9.753, 3.694, 2.006], [8.739, 0.528, 8.255], [6.049, 6.898, 0.656], [2.545, 1.425, 5.325], [4.933, 0.916, 10.247], [5.764, 8.817, 6.23], [8.811, 8.498, 6.808], [5.961, 1.252, 7.587], [1.092, 0.337, 3.818], [9.461, 1.661, 5.628], [1.911, 2.694, 1.764], [4.72, 6.577, 7.375], [6.867, 0.664, 3.148], [9.398, 3.256, 8.148], [0.795, 9.355, 9.147], [1.084, 2.754, 6.625], [0.363, 9.875, 1.731], [0.045, 3.712, 4.291], [8.437, 7.984, 9.816], [2.908, 8.325, 7.428], [8.502, 6.573, 1.494], [2.225, 4.413, 3.396], [8.479, 5.588, 4.12], [4.159, 3.198, 6.774], [6.817, 9.631, 9.4], [2.796, 0.71, 7.911], [10.2, 7.291, 2.893], [7.44, 8.205, 3.702], [8.005, 4.594, 10.108], [3.108, 8.965, 4.82], [8.885, 4.798, 6.335], [10.423, 1.561, 10.378]]}}, "structure_relaxed_by_dft": {"cubic_cell_side_angstrom": 10.44, "positions_angstrom": {"Al": [[6.573, 3.843, 4.119], [9.899, 3.28, 6.42], [9.205, 10.278, 6.77], [7.779, 9.691, 2.703], [0.429, 2.988, 0.906], [8.396, 4.719, 8.255], [7.508, 6.542, 2.995], [6.41, 0.872, 9.255], [4.219, 7.938, 6.161], [0.851, 10.32, 0.139], [1.755, 9.688, 7.739], [8.084, 1.322, 4.445], [3.38, 1.286, 9.468], [3.081, 0.196, 4.226], [9.161, 1.866, 9.173], [7.535, 6.415, 10.332], [7.405, 8.403, 5.574], [2.722, 4.34, 10.078], [5.845, 2.999, 6.705], [8.794, 7.458, 8.18], [2.784, 2.27, 6.885], [0.823, 1.202, 5.439], [5.219, 4.298, 1.846], [0.683, 5.935, 9.683], [5.322, 1.343, 3.542], [5.986, 0.232, 6.15], [3.564, 7.143, 8.593], [4.114, 10.333, 1.099], [6.172, 5.64, 7.042]], "B": [[9.448, 3.58, 3.313], [0.933, 6.967, 3.519], [7.095, 3.544, 10.269], [9.853, 6.939, 1.615], [1.074, 4.674, 4.089], [8.287, 5.651, 5.43], [0.12, 10.371, 2.944], [3.076, 7.727, 4.197], [5.087, 7.901, 0.525], [2.521, 3.774, 2.248], [7.736, 9.125, 10.245]], "O": [[0.55, 10.215, 6.513], [3.466, 4.435, 1.366], [7.394, 6.62, 5.92], [7.719, 10.281, 5.599], [3.912, 6.849, 4.756], [4.771, 0.483, 4.953], [7.52, 2.23, 9.915], [4.187, 7.947, 9.953], [6.624, 2.155, 5.255], [7.382, 6.332, 8.395], [5.899, 3.753, 0.373], [3.09, 2.941, 9.236], [6.71, 4.053, 7.878], [8.238, 3.046, 3.703], [6.313, 5.251, 2.854], [5.293, 3.038, 3.098], [9.867, 6.066, 8.482], [0.943, 4.301, 10.315], [0.304, 6.85, 0.64], [5.017, 8.888, 1.475], [8.004, 9.555, 1.043], [0.834, 5.953, 4.481], [2.584, 0.256, 0.243], [2.105, 7.562, 3.222], [3.905, 0.638, 2.672], [9.233, 0.095, 3.402], [2.452, 5.918, 9.239], [6.066, 4.569, 5.595], [9.766, 3.705, 2.026], [8.742, 0.524, 8.258], [6.028, 6.883, 0.619], [2.55, 1.428, 5.325], [4.929, 0.906, 10.252], [5.773, 8.847, 6.23], [8.82, 8.5, 6.806], [5.957, 1.256, 7.595], [1.098, 0.329, 3.825], [9.471, 1.662, 5.637], [1.904, 2.692, 1.78], [4.73, 6.595, 7.377], [6.873, 0.664, 3.153], [9.401, 3.253, 8.154], [0.781, 9.358, 9.139], [1.087, 2.753, 6.638], [0.368, 9.885, 1.727], [0.041, 3.722, 4.321], [8.443, 7.986, 9.815], [2.904, 8.332, 7.424], [8.492, 6.588, 1.499], [2.23, 4.409, 3.419], [8.499, 5.585, 4.114], [4.162, 3.208, 6.777], [6.815, 9.639, 9.422], [2.79, 0.714, 7.911], [10.206, 7.31, 2.897], [7.446, 8.212, 3.707], [8.007, 4.605, 10.112], [3.124, 8.97, 4.824], [8.884, 4.793, 6.343], [10.423, 1.564, 10.386]]}}, "run_times": ["melt and quench on the learned potential PET-MAD-S 1.6 (with VASP's single points, to correct its pressure), 6 runs (100 atoms): 3,106 to 6,764 s each on 4 vCPUs (AMD EPYC, Intel Xeon).", "r²SCAN+rVV10 relaxation in VASP, 6 runs (100 atoms): 218 to 382 s each on 16 vCPUs (AMD EPYC, Intel Xeon).", "r²SCAN response to a field in VASP, 4 runs (100 atoms): 616 to 1,079 s each on 16 vCPUs (AMD EPYC, Intel Xeon).", "r²SCAN+rVV10 force constants in VASP, 4 runs (100 atoms): 369 to 625 s each on 16 vCPUs (AMD EPYC).", "r²SCAN+rVV10 elastic constants in VASP, 6 runs (100 atoms): 574 to 1,005 s each on 16 vCPUs (AMD EPYC, Intel Xeon).", "HSE06 levels in VASP, 4 runs (100 atoms): 90 to 118 s each on 16 vCPUs (AMD EPYC, Intel Xeon).", "r²SCAN optical spectrum in VASP, 4 runs (100 atoms): 286 to 770 s each on 16 vCPUs (AMD EPYC, Intel Xeon)."]}